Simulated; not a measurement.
{"step": "CH3NCH* → CH3N* + CH*", "face": "RhAl(110)", "about": "Part of a network of reactions for the thermal atomic layer deposition of RhAl on itself. The slab was cut from the crystal at rev-vdW-DF2's lattice (a = 2.990 Å), and is 6.4 Å thick, with its lowest 50% of atoms held and Al and Rh outermost. In rev-vdW-DF2 it had the lowest surface energy of 8 endings of 5 low-index faces that aren't polar, each in its smallest cell, at chemical potentials midway between those of the film's equilibria with its two neighbouring solids. In rev-vdW-DF2's tests of this slab with Cl, CO and an adatom, a finer k-mesh than the energies' moved an energy of adsorption by up to 0.04 eV (2.3%), a wider cell (where the site was the same) by 0.009 eV (0.5%), and more held layers by 0.06 eV (3.7%), where the percentages are of those energies' mean size.", "method": "Plane-wave PAW DFT in our DFT code. rev-vdW-DF2 made the structures and vibrations, from starts that learned potentials proposed, and r²SCAN+rVV10, optB88-vdW and RPBE are single points on those structures. optB88-vdW is close kin to rev-vdW-DF2, so their agreement shows little, and RPBE has no dispersion, so it binds large fragments too weakly. A star marks what is adsorbed. Each fragment is alone in its cell on a clean face, where a film that grows is crowded and rough. Energies are electronic, with no zero-point energy unless they say so. The slab is Al32Rh32, with its lowest 32 atoms held, in a cell of 1.01 nm² by 22.5 Å, with a dipole correction. Its k-mesh is 2×2 shifted for structures and 3×3 for energies, which are extrapolated from a Gaussian smearing of 0.2 eV. Each energy had a search for lower electronic states. rev-vdW-DF2's also tested for a magnet, and the other methods have spin only where it found one. Wavenumbers are with the slab held still, so by the reduced mass the stretch of a bond to one of its atoms is too low, by up to about half where that atom is much the lighter. Reactants and products are each at their lowest found, and apart, from runs that aren't among those timed here. Atoms count as bonded within 1.22 times the sum of their covalent radii plus 0.1 Å, and hollows of different stacking aren't told apart.", "search": "The learned potential PET-MAD began 18 scans and 40 guesses with the bonds half made, and refined the lowest, which it also tried at 24 other places. Another learned potential climbed from 32 copies of the lowest tops. DFT tried 2 of the lowest paths, and a lower one may exist. Moves between sites and conformers are taken to be faster than the step. One calculator jumped between all these structures, which is the likely cause of any warning on its trajectory's energy.", "known_errors": ["Against 15 barriers of small molecules on Ru, Rh, Ir and NiAl, derived from measurements (three are those of functionals that match molecular beams, one of them RPBE), the mean absolute error was 0.41 eV (46% of the mean size) in rev-vdW-DF2, 0.50 (55%) in r²SCAN+rVV10, 0.35 (39%) in optB88-vdW and 0.16 (18%) in RPBE. On average rev-vdW-DF2 put the 7 from the gas 0.56 eV (77%) too low, the 5 splittings on the surface 0.29 eV (31%) too low and the 3 recombinations 0.28 eV (22%) too high. In rev-vdW-DF2, 29 differences between them of over 0.2 eV (0.87 on average) were 58% off, and 86% had the right sign. So rev-vdW-DF2 missed our pass mark (0.2 eV and 25%, with differences under 50% off and 85% right in sign). RPBE met it. Trends between faces are barely tested. No measured case had a halogen, a precursor or a large ligand, or was on Mo or a silicide.", "A random 162 steps were searched again on PET-MAD alone, about three times as hard and from another seed. In rev-vdW-DF2 its top was over 0.1 eV lower (about 14% of a typical barrier) in 24, and that much higher in 11. Only 10 of the lower ones were converged saddles that lead to the products, and those were at most 0.5 eV lower.", "As a test of the program alone, VASP made r²SCAN+rVV10 single points on the same structures for 1099 steps of smaller fragments without spin. Its barriers differed from our DFT code's by a mean 0.004 eV (0.6% of their mean size), and by at most 0.03."], "outcome": "The top is a saddle that was converged on DFT's forces, with a negative curvature along its mode. DFT relaxations from its two sides gave the structures before and after it. Those could stop at 0.05 eV/Å, so either may be a shelf and no true minimum.", "top_above_the_reactants_eV": {"rev-vdW-DF2": 1.52, "r²SCAN+rVV10": 1.6, "optB88-vdW": 1.46, "RPBE": 1.64, "range": "0.18 eV, 12% of their mean size (0.14 eV without RPBE)"}, "reaction_energy_eV": {"rev-vdW-DF2": 0.51, "r²SCAN+rVV10": 0.46, "optB88-vdW": 0.37, "RPBE": 0.61, "range": "0.24 eV, 49% of their mean size (0.14 eV without RPBE)", "signs": "agree"}, "rates": {"about": "By transition-state theory, at kT/h over the highest in free energy of the top and the two sides, with no tunnelling, diffusion or count of equivalent paths. Where two fragments meet, a constant is per site, and is to be multiplied by both coverages. The adsorbate's atoms vibrate harmonically on a rigid slab, with imaginary modes and those under 50 cm⁻¹ raised to that, which understates the entropy of what is loosely bound.", "°C": [200, 300, 400], "forward": {"rev-vdW-DF2_zero_point_change_to_the_top_eV": -0.09, "rev-vdW-DF2_prefactor_over_the_top_at_300_°C_per_s": "7.0e+12", "log10_rate_constant_per_s": {"rev-vdW-DF2": [-2.5, 0.2, 2.1], "r²SCAN+rVV10": [-3.4, -0.5, 1.5], "optB88-vdW": [-1.9, 0.8, 2.6], "RPBE": [-3.8, -0.9, 1.2], "range": [1.9, 1.7, 1.4], "range_without_RPBE": [1.5, 1.3, 1.1]}}, "backward": {"rev-vdW-DF2_zero_point_change_to_the_top_eV": 0.0, "rev-vdW-DF2_prefactor_over_the_top_at_300_°C_per_s": "3.9e+12", "log10_rate_constant_per_s": {"rev-vdW-DF2": [1.8, 3.7, 5.1], "r²SCAN+rVV10": [0.4, 2.5, 4.0], "optB88-vdW": [1.0, 3.0, 4.5], "RPBE": [1.6, 3.5, 4.9], "range": [1.4, 1.2, 1.1], "range_without_RPBE": [1.4, 1.2, 1.1]}}}, "in_rev-vdW-DF2": {"apart": {"CH3NCH*": "C to 2 Rh; N to 1 Al and 1 Rh", "CH3N*": "N to 2 Al and 1 Rh", "CH*": "C to 2 Al and 2 Rh"}, "along_the_path": {"before": {"eV_against_the_top_on_the_structures_mesh": -1.47, "parting_C1–N3_Å": 1.3, "bonded": "C to 1 Rh; N to 1 Al"}, "top": {"eV_against_the_top_on_the_structures_mesh": 0.0, "parting_C1–N3_Å": 2.04, "bonded": "C to 1 Al and 2 Rh; N to 2 Al and 1 Rh"}, "after": {"eV_against_the_top_on_the_structures_mesh": -0.78, "parting_C1–N3_Å": 3.41, "bonded": "C to 1 Al and 2 Rh; N to 2 Al and 1 Rh"}}, "at_the_top": {"bonds_to_the_slab_Å": {"C1–Rh(s)": [1.96, 2.3], "C1–Al(s)": [2.06], "N3–Al(s)": [1.95, 1.99], "N3–Rh(s)": [2.29]}, "own_bonds_Å": {"C1–H2": 1.09, "N3–C4": 1.47, "C4–H5": 1.1, "C4–H6": 1.1, "C4–H7": 1.1}, "bader_charge_e": -1.56, "bader_charges_e": {"C1": -0.6, "H2": 0.07, "N3": -1.4, "C4": 0.33, "H5": 0.01, "H6": 0.01, "H7": 0.03}, "work_function_eV": {"clean": 5.05, "with_it": 4.51}, "d_band_centre_of_the_bonded_atoms_when_clean_eV": -1.61, "largest_move_of_a_slab_atom_Å": 0.24, "wavenumbers_cm-1": "338i 132 135 179 272 343 414 433 587 693 917 1024 1079 1109 1382 1427 1429 2897 2962 2985 3043", "structure_Å": "C1 0.00 0.00 1.20; H2 0.08 -0.05 2.30; N3 -2.02 0.29 1.27; C4 -2.38 0.58 2.66; H5 -2.11 1.60 2.95; H6 -1.89 -0.14 3.34; H7 -3.47 0.46 2.78; Al(s) -0.95 1.36 -0.03; Rh(s) 1.62 1.03 -0.06; Rh(s) 0.20 -1.36 -0.18; Al(s) -2.44 -1.24 0.13; Rh(s) -3.51 1.26 -0.18"}}, "run_times": ["a search for a fragment's poses with the learned potential PET-MAD (71 atoms): 327 s on 16 vCPUs (AMD EPYC).", "a search for a step's saddles with the learned potential PET-MAD (71 atoms): 306 s on 16 vCPUs (AMD EPYC).", "rev-vdW-DF2 search for a saddle and its ends in our DFT code, with the learned potential PET-MAD choosing the steps (71 atoms): 442 s on 16 vCPUs (AMD EPYC).", "rev-vdW-DF2 relaxation of a slab in our DFT code (64 atoms): 21 s on 16 vCPUs (AMD EPYC).", "rev-vdW-DF2 single point on a slab in our DFT code, with a search for lower electronic states, 3 runs (64 to 71 atoms): 12 to 180 s each on 16 vCPUs (AMD EPYC).", "r²SCAN+rVV10 single point on a slab in our DFT code, with a search for lower electronic states, 2 runs (64 to 71 atoms): 55 to 83 s each on 16 vCPUs (AMD EPYC).", "optB88-vdW single point on a slab in our DFT code, with a search for lower electronic states, 2 runs (64 to 71 atoms): 19 to 76 s each on 16 vCPUs (AMD EPYC).", "RPBE single point on a slab in our DFT code, with a search for lower electronic states, 2 runs (64 to 71 atoms): 16 to 28 s each on 16 vCPUs (AMD EPYC).", "searches for saddles and their ends with a learned potential, and not DFT (71 atoms): 5 s on one shared H100.", "rev-vdW-DF2 force constants of an adsorbate by finite differences in our DFT code, 2 runs (71 atoms): 439 to 511 s each on 16 vCPUs (AMD EPYC, Intel Xeon)."]}